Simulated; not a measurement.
{"formula": "BaSrPt2", "space_group": "Amm2", "property": "plasma frequency and Fermi velocity", "method": {"name": "r²SCAN", "program": "The DFT code and BoltzTraP2 26.3.1", "known_error": "In our tests on 28 metals, its plasma frequencies missed the measured ones by 13% in the median and were mostly too high, most of all in the magnets Fe and FeSn, at 1.7 and 2.6 times the measured."}, "notes": ["The sums over the Fermi surface are at 300 K, without spin–orbit coupling. The plasma frequency is Drude's, unscreened. All electrons are taken to have one mean free path λ, which isn't calculated. Correlations that make electrons heavier are left out."], "caution": "Some of these results are doubtful; see the notes after them.", "values": {"plasma_frequency_eV": 1.21, "rms_fermi_velocity_1e5_m_per_s": 3.9, "resistivity_times_mean_free_path_1e-16_ohm_m2": 149, "lowest_plasma_frequency_eV": 0.74, "highest_plasma_frequency_eV": 1.7, "resistivity_times_mean_free_path_along_best_axis_1e-16_ohm_m2": 78.1, "resistivity_times_mean_free_path_along_worst_axis_1e-16_ohm_m2": 325}, "structure": {"cell": {"a": 4.568, "b": 4.323, "c": 11.35}, "sites": [["Ba", "2a", 0, 0, 0], ["Sr", "2b", 0.5, 0, 0.2806], ["Pt", "2a", 0, 0, 0.7163], ["Pt", "2b", 0.5, 0, 0.5749]], "relaxed_in": "r²SCAN", "starting_structure": "a calculated one from the Alexandria database"}, "ground_state": {"method": "r²SCAN", "program": "dft", "energy_above_hull_meV_per_atom": 54, "magnetic_order": "none"}, "notes_on_the_results": {"notes": ["The plasma frequency is 1.70 eV along a, 0.98 along c and 0.74 along b, with a root mean square of 1.21. On their own k-mesh, these sums have 0.10 states per eV and atom at the Fermi level.", "The resistivity times λ is 78.1 × 10⁻¹⁶ Ω m² along a, 234 along c and 325 along b, with a harmonic mean of 149.", "A check of the slopes at some points suggests that the interpolation makes the plasma frequency about 3% too low.", "In this method it has few carriers, whose number rests on a slight overlap of the bands, so these figures are only rough.", "The remaining notes are on the crystal's structure and ground state.", "Another structure of this formula, one from OQMD in space group P-6m2, lies 40 meV per atom below the crystal.", "The ground state's bands, in r²SCAN, touch or overlap only slightly, and that functional can close a real gap."]}, "run_times": {"this_property": ["r²SCAN single point with band energies, 7 runs (4 atoms, 200 k-points): from 22 s (bands at 132 k-points) to 65 s (bands at 320 k-points) on 4 vCPUs (Intel Xeon), summing to 4.9 min.", "r²SCAN single point with band energies, 12 runs (4 atoms, 200 k-points): from 15 s (bands at 770 k-points) to 74 s (bands at 2,362 k-points) on 16 vCPUs (Intel Xeon), summing to 6.7 min.", "BoltzTraP2, band interpolation and Boltzmann transport, 4 runs (4 atoms, 2 bands): from 3 s (132 irreducible k-points) to 22 s (2,121 irreducible k-points) on 4 vCPUs, summing to 33 s.", "BoltzTraP2, band interpolation and Boltzmann transport, 2 runs (4 atoms, 2 bands): 1.7 min (5,730 irreducible k-points) and 20 min (16,539 irreducible k-points) on 32 vCPUs.", "Together these used 14 vCPU-hours."]}}